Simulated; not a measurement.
{"step": "Ir(CH2CHCHCH2)(Cp)* → Ir(CH2CHCHCH2)* + (Cp)*", "abbreviations": {"Cp": "cyclopentadienyl, C5H5"}, "face": "Ir(100)", "about": "Part of a network of reactions for the thermal atomic layer deposition of Ir on itself. The slab was cut from the crystal at rev-vdW-DF2's lattice (a = 3.859 Å), and is 7.7 Å thick, with its lowest 60% of atoms held. In rev-vdW-DF2 its surface energy is 22% above that of the lowest face that was tried, (111). In rev-vdW-DF2's tests of this slab with Cl, CO and an adatom, a finer k-mesh than the energies' moved an energy of adsorption by up to 0.009 eV (0.5%), a wider cell (where the site was the same) by 0.02 eV (0.9%), and more held layers by 0.06 eV (3.3%), where the percentages are of those energies' mean size. This face is as it was cut. A real clean Ir(100) takes on a denser, nearly hexagonal top layer, which many adsorbates undo, and which wasn't calculated.", "method": "Plane-wave PAW DFT in our DFT code. rev-vdW-DF2 made the structures and vibrations, from starts that learned potentials proposed, and r²SCAN+rVV10, optB88-vdW and RPBE are single points on those structures. optB88-vdW is close kin to rev-vdW-DF2, so their agreement shows little, and RPBE has no dispersion, so it binds large fragments too weakly. A star marks what is adsorbed. Each fragment is alone in its cell on a clean face, where a film that grows is crowded and rough. Energies are electronic, with no zero-point energy unless they say so. The slab is Ir125, with its lowest 75 atoms held, in a cell of 1.86 nm² by 27.5 Å, with a dipole correction. Its k-mesh is 2×2 shifted for structures and 3×3 shifted for energies, which are extrapolated from a Gaussian smearing of 0.2 eV. Each energy had a search for lower electronic states. rev-vdW-DF2's also tested for a magnet, and the other methods have spin only where it found one. Wavenumbers are with the slab held still, so by the reduced mass the stretch of a bond to one of its atoms is too low, by up to about half where that atom is much the lighter. Reactants and products are each at their lowest found, and apart, from runs that aren't among those timed here. For a metal complex that any cycle doses, a whole silane, H2, O2, O3 and N2O, that is only among the forms in which it lands from the gas. Free molecules and solids were relaxed in rev-vdW-DF2 too, in cells and meshes of their own, and each method has one cutoff for them and the slab. Atoms count as bonded within 1.22 times the sum of their covalent radii plus 0.1 Å, and hollows of different stacking aren't told apart.", "search": "The learned potential PET-MAD began 32 scans, and refined the lowest, which it also tried at 24 other places. Another learned potential climbed from 32 copies of the lowest tops. DFT tried 4 of the lowest paths, and a lower one may exist. Moves between sites and conformers are taken to be faster than the step. One calculator jumped between all these structures, which is the likely cause of any warning on its trajectory's energy.", "known_errors": ["Against 15 barriers of small molecules on Ru, Rh, Ir and NiAl, derived from measurements (three are those of functionals that match molecular beams, one of them RPBE), the mean absolute error was 0.41 eV (46% of the mean size) in rev-vdW-DF2, 0.50 (55%) in r²SCAN+rVV10, 0.35 (39%) in optB88-vdW and 0.16 (18%) in RPBE. On average rev-vdW-DF2 put the 7 from the gas 0.56 eV (77%) too low, the 5 splittings on the surface 0.29 eV (31%) too low and the 3 recombinations 0.28 eV (22%) too high. In rev-vdW-DF2, 29 differences between them of over 0.2 eV (0.87 on average) were 58% off, and 86% had the right sign. So rev-vdW-DF2 missed our pass mark (0.2 eV and 25%, with differences under 50% off and 85% right in sign). RPBE met it. Trends between faces are barely tested. No measured case had a halogen, a precursor or a large ligand, or was on Mo or a silicide.", "In all 26 whole reactions that were checked against tabulated enthalpies (of metal halides, carbonyls and RuO₄), all four methods put the way from the gaseous precursor to the film too far uphill, by a mean 1.6 to 1.9 eV a molecule (47% to 57% of the mean size). Their spread doesn't show this error, and how it's shared among the steps is unknown.", "A random 162 steps were searched again on PET-MAD alone, about three times as hard and from another seed. In rev-vdW-DF2 its top was over 0.1 eV lower (about 14% of a typical barrier) in 24, and that much higher in 11. Only 10 of the lower ones were converged saddles that lead to the products, and those were at most 0.5 eV lower.", "As a test of the program alone, VASP made r²SCAN+rVV10 single points on the same structures for 1099 steps of smaller fragments without spin. Its barriers differed from our DFT code's by a mean 0.004 eV (0.6% of their mean size), and by at most 0.03."], "outcome": "In DFT a rough band between a minimum of the reactants and one of the products showed no saddle above both, so the top is the highest minimum on it.", "top_above_the_reactants_eV": {"r²SCAN+rVV10": 0.27}, "top_above_the_free_molecule_eV": {"r²SCAN+rVV10": -1.61, "optB88-vdW": -1.19, "RPBE": 0.4, "signs": "differ, but only by RPBE's"}, "reaction_energy_eV": {"rev-vdW-DF2": -4.43, "r²SCAN+rVV10": -4.71, "optB88-vdW": -4.39, "RPBE": -3.63, "range": "1.08 eV, 25% of their mean size (0.32 eV without RPBE)", "signs": "agree"}, "rates": {"about": "By transition-state theory, at kT/h over the highest in free energy of the top and the two sides, with no tunnelling, diffusion or count of equivalent paths. Where two fragments meet, a constant is per site, and is to be multiplied by both coverages. The adsorbate's atoms vibrate harmonically on a rigid slab, with imaginary modes and those under 50 cm⁻¹ raised to that, which understates the entropy of what is loosely bound.", "°C": [200, 300, 400], "forward": {"rev-vdW-DF2_zero_point_change_to_the_top_eV": -0.02, "rev-vdW-DF2_prefactor_over_the_top_at_300_°C_per_s": "7.4e+12", "log10_rate_constant_per_s": {"rev-vdW-DF2": [10.4, 10.9, 11.3], "r²SCAN+rVV10": [10.1, 10.6, 11.0], "optB88-vdW": [10.4, 10.9, 11.3], "RPBE": [10.4, 10.9, 11.2], "range": [0.3, 0.3, 0.3], "range_without_RPBE": [0.3, 0.3, 0.3]}}, "backward": {"rev-vdW-DF2_zero_point_change_to_the_top_eV": -0.02, "rev-vdW-DF2_prefactor_over_the_top_at_300_°C_per_s": "1.7e+14", "log10_rate_constant_per_s": {"rev-vdW-DF2": [-35.5, -26.7, -20.5], "r²SCAN+rVV10": [-38.8, -29.4, -22.8], "optB88-vdW": [-35.0, -26.3, -20.2], "RPBE": [-27.0, -19.7, -14.6], "range": [11.8, 9.7, 8.2], "range_without_RPBE": [3.8, 3.1, 2.6]}}, "from_the_gas": {"about": "Of an ideal gas that is trapped at every collision, and then either leaves or takes this step, on 15 sites a nm².", "collisions_per_site_and_s_at_10_Pa": [4600.0, 4200.0, 3800.0], "log10_chance_per_collision": {"rev-vdW-DF2": [0.0, 0.0, 0.0], "r²SCAN+rVV10": [0.0, 0.0, 0.0], "optB88-vdW": [0.0, 0.0, 0.0], "RPBE": [-8.6, -7.7, -7.1], "range": [8.6, 7.7, 7.1], "range_without_RPBE": [0.0, 0.0, 0.0]}}}, "in_rev-vdW-DF2": {"apart": {"Ir(CH2CHCHCH2)(Cp)*": "C to 1 Ir (×5)", "Ir(CH2CHCHCH2)*": "Ir to 4 Ir; C to 1 Ir (×2)", "(Cp)*": "C to 1 Ir (×5)"}, "along_the_path": {"before": {"eV_against_the_top_on_the_structures_mesh": 0.0, "parting_Ir1–C16_Å": 2.09, "bonded": "C to 1 Ir (×5)"}, "top": {"eV_against_the_top_on_the_structures_mesh": 0.0, "parting_Ir1–C16_Å": 2.09, "bonded": "C to 1 Ir (×5)"}, "after": {"eV_against_the_top_on_the_structures_mesh": -3.99, "parting_Ir1–C16_Å": 4.25, "bonded": "Ir to 4 Ir; C to 1 Ir (×5)"}}, "at_the_top": {"bonds_to_the_slab_Å": {"C12–Ir(s)": [2.14], "C14–Ir(s)": [2.39], "C16–Ir(s)": [2.24], "C18–Ir(s)": [2.19], "C20–Ir(s)": [2.14]}, "own_bonds_Å": {"Ir1–C2": 2.1, "Ir1–C5": 2.13, "C2–C5": 1.44, "Ir1–C7": 2.11, "C5–C7": 1.43, "Ir1–C9": 2.1, "C7–C9": 1.44, "Ir1–C14": 2.42, "C12–C14": 1.48, "Ir1–C16": 2.09, "C14–C16": 1.48, "Ir1–C18": 2.45, "C16–C18": 1.51, "C12–C20": 1.51, "C18–C20": 1.51}, "bader_charge_e": 0.14, "bader_charges_e": {"Ir1": 0.49, "C2": -0.06, "C5": -0.08, "C7": -0.07, "C9": -0.08, "C12": -0.08, "C14": -0.14, "C16": -0.29, "C18": -0.2, "C20": -0.09}, "work_function_eV": {"clean": 5.81, "with_it": 4.24}, "d_band_centre_of_the_bonded_atoms_when_clean_eV": -2.03, "largest_move_of_a_slab_atom_Å": 0.13, "wavenumbers_cm-1": "24 32 59 73 78 82 128 157 172 250 292 387 404 425 468 483 497 544 610 643 674 696 732 747 794 803 811 837 855 876 882 898 920 927 929 968 971 989 1011 1027 1045 1151 1160 1178 1182 1211 1259 1279 1360 1406 1450 1459 2844 2968 2997 3004 3011 3025 3071 3080 3092 3096 3120", "structure_Å": "Ir1 0.00 0.00 4.19; C2 1.44 0.71 5.53; H3 1.96 1.63 5.24; H4 2.11 -0.10 5.84; C5 0.14 0.87 6.13; H6 -0.30 1.84 6.35; C7 -0.68 -0.31 6.16; H8 -1.75 -0.20 6.39; C9 -0.14 -1.53 5.63; H10 -0.85 -2.34 5.43; H11 0.86 -1.87 5.91; C12 2.15 -0.50 2.05; H13 2.99 -0.86 2.65; C14 0.84 -1.17 2.24; H15 0.72 -2.22 2.49; C16 -0.24 -0.17 2.12; H17 -1.33 -0.34 2.30; C18 0.41 1.19 2.09; H19 -0.03 2.06 2.61; C20 1.90 0.99 2.01; H21 2.51 1.61 2.68; Ir(s) 2.54 -1.11 0.04; Ir(s) -0.26 -1.17 0.12; Ir(s) -0.22 1.65 0.04; Ir(s) 2.50 1.59 0.04"}}, "notes": ["Ir(CH2CHCHCH2)(Cp)* is taken as it lands from the gas, with no full bond from its Ir to the slab. A form with one may be much lower, and may be the one in which it lands on another face.", "Whatever has over nine atoms other than H is in a wider cell than the rest. Each energy is taken against its own cell's clean slab.", "In RPBE the reactant lies above the free molecule at this structure, so that method's rates here mean little."], "run_times": ["a search for a fragment's poses with the learned potential PET-MAD (146 atoms): 1,692 s on 16 vCPUs (AMD EPYC).", "a search for a step's saddles with the learned potential PET-MAD (146 atoms): 4,605 s on 16 vCPUs (AMD EPYC).", "rev-vdW-DF2 search for a saddle and its ends in our DFT code, with the learned potential PET-MAD choosing the steps (146 atoms): 20,787 s on 16 vCPUs (Intel Xeon).", "rev-vdW-DF2 relaxation of a slab in our DFT code (125 atoms): 186 s on 16 vCPUs (Intel Xeon).", "a run of our DFT code that needed more memory, 2 runs (125 to 146 atoms): 306 to 365 s each on 16 vCPUs (AMD EPYC, Intel Xeon).", "rev-vdW-DF2 single point on a slab in our DFT code, with a search for lower electronic states, 2 runs (125 to 146 atoms): 434 to 1,316 s each on 32 vCPUs (AMD EPYC, Intel Xeon).", "r²SCAN+rVV10 single point on a slab in our DFT code, with a search for lower electronic states, 2 runs (125 to 146 atoms): 503 to 524 s each on 16 vCPUs (AMD EPYC).", "optB88-vdW single point on a slab in our DFT code, with a search for lower electronic states, 2 runs (125 to 146 atoms): 178 to 200 s each on 16 vCPUs (AMD EPYC).", "RPBE single point on a slab in our DFT code, with a search for lower electronic states, 2 runs (125 to 146 atoms): 165 to 271 s each on 16 vCPUs (AMD EPYC, Intel Xeon).", "rev-vdW-DF2 single point on a slab in our DFT code, with a search for lower electronic states (125 atoms): 92 s on 16 vCPUs (AMD EPYC).", "searches for saddles and their ends with a learned potential, and not DFT (146 atoms): 23 s on one shared H100.", "rev-vdW-DF2 force constants of an adsorbate by finite differences in our DFT code, 4 runs (146 atoms): 1,928 to 5,801 s each on 16 vCPUs (AMD EPYC, Intel Xeon)."]}